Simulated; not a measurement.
{"formula": "SnO2", "space_group": "P4_2/mnm", "property": "electronic permittivity and Born charges", "method": {"name": "HSE06 perturbation theory, with the ions held, on the structure from r²SCAN", "program": "dft", "known_error": "In our tests of HSE06 on 19 crystals without moments, the electronic permittivity was typically 2% from the measured one, and at worst 35% too low."}, "notes": ["The indices and the reflectance, at normal incidence, hold well below the gap and above the vibrations, and the polarisability is by Clausius and Mossotti's relation. A single permittivity is a mean over directions, and the single index and the reflectance follow from the mean electronic permittivity. The principal indices are listed lowest first, and the birefringence is their spread.", "Tensors have x along a and y in the plane of a and b, and a Born tensor is that of the atom at its site's listed position, with a row for each direction of the field.", "The structure's stability wasn't tested in HSE06.", "The values leave out spin–orbit coupling.", "The remaining notes are on the crystal's structure and ground state.", "The gap of an oxide of Zn, Cd, In or tetravalent Sn in r²SCAN is often half the real one."], "structure": {"cell": {"a": 4.76, "c": 3.201}, "sites": [["Sn", "2a", 0, 0, 0], ["O", "4f", 0.3059, 0.3059, 0]], "relaxed_in": "r²SCAN", "starting_structure": "a calculated one from the Materials Project"}, "values": {"electronic_permittivity": 3.91, "refractive_index": 1.98, "principal_refractive_indices": [1.946, 1.946, 2.04], "birefringence": 0.093, "reflectance_below_the_gap": 0.108, "electronic_polarisability_Å3_per_formula_unit": 4.26, "electronic_permittivity_tensor": [[3.79, 0, 0], [0, 3.79, 0], [0, 0, 4.16]], "born_charges_e": [{"site": "Sn", "mean": 4.32, "tensor": [[4.19, 0.43, 0], [0.43, 4.19, 0], [0, 0, 4.58]]}, {"site": "O", "mean": -2.16, "tensor": [[-2.09, -0.72, 0], [-0.72, -2.09, 0], [0, 0, -2.29]]}]}, "measured": ["The measured electronic permittivity is 4.17, along c, on a single crystal (quoted by Wang et al., arXiv:2401.12158, 2024).", "The measured electronic permittivity is 3.79, in the basal plane, on a single crystal (quoted by Wang et al., arXiv:2401.12158, 2024).", "The measured refractive index is 2.098, for visible light polarised along c (quoted by Fleischer et al., U.S. Geological Survey Bulletin 1627, 1984).", "The measured refractive index is 2.001, for visible light polarised in the basal plane (quoted by Fleischer et al., U.S. Geological Survey Bulletin 1627, 1984).", "An index that is measured with visible or near-infrared light lies above its long-wavelength limit, and the more so the nearer the light is to the gap.", "Measured: electronic permittivity 4.1 (approximate value).", "Measured: electronic permittivity 3.9 (rutile).", "Measured: refractive index 2.006 (rutile).", "Measured: refractive index 1.997 (at 589 nm).", "Measured: refractive index 2 (at 589 nm).", "Measured: size of the birefringence 0.097 (cassiterite (rutile), at 589 nm).", "Measured: size of the birefringence 0.1 (cassiterite, single crystal, at 589 nm, natural mineral)."], "ground_state": {"method": "r²SCAN", "program": "dft", "energy_above_hull_meV_per_atom": 0, "magnetic_order": "none"}, "notes_on_the_results": {"notes": ["The remaining notes are on the crystal's structure and ground state.", "The crystal's relaxation began in space group Pnnm with 6 atoms in the primitive cell, and ended within 0.03 Å of the higher symmetry of space group P4_2/mnm."]}, "run_times": {"this_property": ["HSE06 single point (6 atoms, 54 k-points): 5 s on 16 vCPUs (AMD EPYC).", "HSE06 DFPT permittivity and Born charges with their ground state, 2 runs (6 atoms): 2.1 min (54 k-points) and 8.0 min (250 k-points) on 16 vCPUs (AMD EPYC).", "Together these used 2.7 vCPU-hours."]}}